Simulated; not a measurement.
{"formula": "K3NbO(HF2)F5", "space_group": "C2/c", "property": "spin–orbit splittings at the band edges", "method": {"name": "r²SCAN with spin–orbit coupling", "program": "dft", "known_error": "In our tests on 11 semiconductors with no atom heavier than tellurium, r²SCAN's split-off energies were typically 5% under the measured ones (in Carrier and Wei, arXiv:cond-mat/0403409), while its gaps are usually too narrow, and its spin splittings have had only one test against measurement (Sakano et al., arXiv:1205.3005)."}, "notes": ["The bands, and so the gap, were made self-consistent with spin–orbit coupling, with no atom moved.", "The crystal has an inversion, which with time reversal keeps every level twofold, so no band's spins are split.", "Coordinates of k are in the reciprocal axes of the conventional cell.", "The remaining notes are on the crystal's structure and ground state.", "In a wide-gap oxide of Ti, V, Nb, Ta, Mo or W, the gap in r²SCAN is typically 0 to 15% below the measured edge of absorption, by our tests."], "structure": {"cell": {"a": 8.86, "b": 13.758, "c": 6.832, "beta": 92.94}, "sites": [["K", "4e", 0, 0.1459, 0.25], ["K", "8f", 0.2224, 0.3965, 0.2183], ["Nb", "4e", 0, 0.6707, 0.25], ["O", "4e", 0, 0.5438, 0.25], ["H", "4a", 0, 0, 0], ["F", "4e", 0, 0.822, 0.25], ["F", "8f", 0.0341, 0.3128, 0.4691], ["F", "8f", 0.1267, 0.0111, 0.4994], ["F", "8f", 0.2166, 0.3114, 0.8133]], "relaxed_in": "r²SCAN", "starting_structure": "a calculated one from the Materials Project"}, "values": {"r²SCAN_gap_without_the_coupling_eV": 4.9, "r²SCAN_gap_with_the_coupling_eV": 4.89, "valence_top_at": "Γ", "conduction_bottom_at": "zone-boundary point k = (0, 1, 0)", "valence_spin_splitting_meV": 0, "valence_spin_splitting_coefficient_α_eV_Å": 0, "conduction_spin_splitting_meV": 0, "conduction_spin_splitting_coefficient_α_eV_Å": 0}, "ground_state": {"method": "r²SCAN", "program": "dft", "energy_above_hull_meV_per_atom": 16, "magnetic_order": "none"}, "notes_on_the_results": {"notes": ["Without the coupling, neither edge is a threefold level that lies clear of the other bands, so no split-off energy is given."]}, "run_times": {"this_property": ["r²SCAN+SOC single point with band energies (26 atoms, 24 k-points, with a search for the band edges over many further k-points): 28 s on 16 vCPUs (AMD EPYC)."]}}